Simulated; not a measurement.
{"formula": "Sn4SiAs6", "space_group": "Cc", "property": "Bader charges", "method": {"name": "r²SCAN+rVV10, with Bader's analysis of the density", "program": "our DFT code", "known_error": "In our tests on over 100 crystals, our DFT code's and VASP's mean charges of an element differed by 0.01 e in the median, and by about 0.3 e at most, in perchlorates, where our DFT code's match a calculation with all the electrons."}, "notes": ["Sites are numbered by element in the order of the structure's list, and are given only where an element's atoms differ by 0.05 e or more.", "A Bader charge is not an oxidation state: in a salt it's usually smaller, and in an alloy it also counts how the atoms share the space.", "Our own script averages the atoms' charges, and gives any maximum of the density on a bond between two like atoms of a non-metal or metalloid to those atoms.", "Electrons between the atoms, as in an electride, count as an atom's unless the density has a maximum there.", "The values leave out spin–orbit coupling."], "caution": "The crystal's structure or ground state is in some doubt; see the notes after the results.", "structure": {"cell": {"a": 13.465, "b": 7.228, "c": 12.954, "beta": 112.61}, "sites": [["Sn", "4a", 0, 0.0696, 0], ["Sn", "4a", 0.1253, 0.2632, 0.3233], ["Sn", "4a", 0.3044, 0.4163, 0.6927], ["Sn", "4a", 0.3162, 0.1246, 0.0052], ["Si", "4a", 0.0643, 0.235, 0.7503], ["As", "4a", 0.1018, 0.4915, 0.6615], ["As", "4a", 0.1262, 0.2871, 0.9417], ["As", "4a", 0.1543, 0.0067, 0.6944], ["As", "4a", 0.319, 0.2562, 0.5061], ["As", "4a", 0.3805, 0.2374, 0.2147], ["As", "4a", 0.4376, 0.2474, 0.8843]], "relaxed_in": "r²SCAN+rVV10", "starting_structure": "a calculated one from the Alexandria database"}, "values": {"mean_charges_e": {"Sn": 0.71, "Si": 1.44, "As": -0.71}, "charges_of_unlike_sites_e": {"Sn1": 0.74, "Sn2": 0.66, "Sn3": 0.74, "Sn4": 0.69, "As1": -0.79, "As2": -0.81, "As3": -0.82, "As4": -0.62, "As5": -0.77, "As6": -0.45}, "mean_basin_volumes_Å3": {"Sn": 25.1, "Si": 12.1, "As": 29.7}}, "ground_state": {"method": "r²SCAN+rVV10", "program": "our DFT code", "energy_above_hull_meV_per_atom": 99, "magnetic_order": "none"}, "notes_on_the_results": {"notes": ["The remaining notes are on the crystal's structure and ground state.", "The ground state's bands, in r²SCAN+rVV10, touch or overlap only slightly, and that functional can close a real gap."]}, "run_times": {"this_property": ["Our DFT code, r²SCAN+rVV10 single point with Bader charges (22 atoms, 72 k-points): 59 s on 16 vCPUs (Intel Xeon)."]}}